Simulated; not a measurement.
{"formula": "Ir4InB4", "space_group": "P4_2/n", "property": "plasma frequency and Fermi velocity", "method": {"name": "r²SCAN", "program": "The DFT code and BoltzTraP2 26.3.1", "known_error": "In our tests on 28 metals, its plasma frequencies missed the measured ones by 13% in the median and were mostly too high, most of all in the magnets Fe and FeSn, at 1.7 and 2.6 times the measured."}, "notes": ["BoltzTraP2 interpolated the bands from 324 irreducible k-points. The sums over the Fermi surface are at 300 K, without spin–orbit coupling. The plasma frequency is Drude's, unscreened. All electrons are taken to have one mean free path λ, which isn't calculated. Correlations that make electrons heavier are left out."], "structure": {"origin_choice": 2, "cell": {"a": 7.578, "c": 4.057}, "sites": [["Ir", "8g", 0.0887, 0.6424, 0.6349], ["In", "2a", 0.25, 0.25, 0.25], ["B", "8g", 0.047, 0.917, 0.6373]], "relaxed_in": "r²SCAN", "starting_structure": "a calculated one from the Alexandria database"}, "values": {"plasma_frequency_eV": 2.38, "rms_fermi_velocity_1e5_m_per_s": 3.92, "resistivity_times_mean_free_path_1e-16_ohm_m2": 35.7, "lowest_plasma_frequency_eV": 1.95, "highest_plasma_frequency_eV": 3.05, "resistivity_times_mean_free_path_along_best_axis_1e-16_ohm_m2": 23.0, "resistivity_times_mean_free_path_along_worst_axis_1e-16_ohm_m2": 49.5}, "ground_state": {"method": "r²SCAN", "program": "dft", "energy_above_hull_meV_per_atom": 55, "magnetic_order": "none"}, "notes_on_the_results": {"notes": ["The plasma frequency is 1.95 eV in the ab plane and 3.05 along c, with a root mean square of 2.38. On their own k-mesh, these sums have 0.18 states per eV and atom at the Fermi level.", "The resistivity times λ is 49.5 × 10⁻¹⁶ Ω m² in the ab plane and 23.0 along c, with a harmonic mean of 35.7."]}, "run_times": {"this_property": ["r²SCAN single point with band energies, 5 runs (18 atoms, 180 k-points): from 19 s (bands at 49 k-points) to 32 s (bands at 320 k-points) on 16 vCPUs (Intel Xeon), summing to 2.1 min.", "BoltzTraP2, band interpolation and Boltzmann transport, 3 runs (18 atoms, 6 bands): from 3 s (49 irreducible k-points) to 3 s (324 irreducible k-points) on 4 vCPUs (AMD EPYC), summing to 9 s.", "Together these used 35 vCPU-minutes."]}}